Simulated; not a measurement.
{"material": "amorphous SiO₂/largely crystalline HfO₂ with an oxide layer of 75% Ca and 25% Sr", "family": "dipole layers between amorphous silica and largely crystalline hafnia", "design": {"dopant": "Sr", "codopant": "Ca", "share": 75}, "added_cations_1e14_per_cm2": {"Ca": 5.44, "Sr": 1.81}, "method": "Learned potentials made this structure. NEP89 quenched the two films, and PET-MAD relaxed them, and then, with every mass set to 25 u, melted the middle of the stack at 5000 K, held it at 3200 K for 4.5 ps, cooled it to 1400 K in 9 ps and then to 100 K, and relaxed it. r²SCAN at 500 eV (PAW, Γ point, dipole correction) then relaxed it for up to 12 steps, towards 0.12 eV/Å. Atoms tagged 0 stayed where the potentials put them, and those tagged 2 moved as one body. The undoped stacks' and crystalline oxides' values were calculated beforehand in the DFT code, with the same PAW files. A threshold shift is the vacuum step of a blank, which is the same stack with a layer of HfO₂, less this stack's.", "check_against_measurements": "This method missed its check: for six elements, differences between mean shifts were 0.32 V off, where 0.25 was allowed and predicting no change gives 0.44. That supports a large change's direction, and not its size. The other quantities are unchecked. No measured shift was compared for Ca. Measured with Sr alone, in other stacks: the most negative of five caps of unknown dose (Kirsch et al., Applied Physics Letters, 2008), whose shifts were 0.25 to 0.6 V in size (Sivasubramani et al., VLSI Symposium 2007).", "limits": "There is no silicon channel, gate metal or fixed charge, and the layer was put at the interface by hand. The potentials have no explicit long-range electrostatics. PET-MAD's energies favour large dipoles more than r²SCAN's do, so it probably exaggerates differences between layers. The slab's free faces can set its gap. The melt's height is fixed by an assumed volume for each oxide, which the added thickness mostly repeats.", "note": "This is one small glass. Its step scatters from glass to glass by 0.6 to 1.2 V, depending on the layer, so only the mean of many is a prediction. A state's shares are as the DFT code divides it among the atoms, and another division would give other shares.", "zero_of_the_shifts": "The blank only adds HfO₂ to HfO₂, which should shift nothing, yet its vacuum step lies 0.26 ± 0.05 V from that of the stack with no layer, for an unknown cause. So the zero of these shifts is unsure by about that much, and those from the blank were mostly more negative than the measured ones.", "threshold_shift_of_all_cells_V": {"mean": -0.994, "standard_error": 0.088, "cells": 128, "mean_from_the_stack_with_no_layer": -0.729}, "r2SCAN": {"vacuum_step_hafnia_less_silica_eV": -2.642, "slab_gap_eV": 2.931, "highest_filled_state_shares": {"O": 0.94, "Si": 0.04, "Hf": 0.0, "Sr": 0.0, "Ca": 0.01}, "lowest_empty_state_shares": {"O": 0.39, "Si": 0.0, "Hf": 0.61, "Sr": 0.0, "Ca": 0.0}, "threshold_shift_V": 0.851, "largest_force_left_eV_per_angstrom": 0.097, "dopants": {"Ca": {"effective_coordination_number": 4.61, "oxygen_bond_angstrom": 2.338, "share_of_its_oxygens_on_Si": 0.57, "share_of_its_oxygens_on_Hf": 0.48}, "Sr": {"effective_coordination_number": 5.31, "oxygen_bond_angstrom": 2.516, "share_of_its_oxygens_on_Si": 0.6, "share_of_its_oxygens_on_Hf": 0.4}}, "Si_O_Si_bridges": 42, "oxygens_on_one_Si": 12, "O_O_bonds": 0}, "structure_from_the_learned_potentials": {"cell_angstrom": [10.5, 10.5, 29.0], "elements": "O O Si O Si O Si O O O O Si O Si O O Si O O O O O O Si O O O O Si O O O Si Si Si O O Si O O Si O Si O O Si Si O O Si O Si Si O Si Si O O O O O O O O O O O Si O O Si Si Hf O O Hf O Hf Hf O O O O O O Hf O Hf O O O O O Hf Hf O Hf Hf O O Hf Hf O O Hf Hf Hf O O Hf O Hf O O O O O O Hf Hf O O O Hf O Hf O O O O O O O O O O O O Hf O O O Hf Hf Sr Ca Ca Ca O O O O Sr O O Ca O O Ca Ca", "tags": "1110001100010010101011111100111101111010010011000101000010111001101101012222221122122222112122221221112112112121112222121212112111211111211211211111111111111111", "positions_angstrom": [[6.484, 2.228, 10.22], [3.188, 5.792, 10.159], [3.125, 6.447, 11.662], [10.055, 2.446, 9.129], [4.059, 4.326, 6.179], [10.076, 6.903, 7.971], [8.309, 6.177, 14.795], [10.43, 0.939, 12.544], [9.13, 8.247, 6.092], [6.52, 6.773, 7.934], [8.006, 0.011, 6.024], [4.447, 8.95, 10.537], [5.602, 4.932, 6.113], [1.937, 6.441, 5.871], [0.975, 7.412, 9.911], [5.473, 0.71, 6.762], [8.263, 5.002, 12.055], [7.048, 4.171, 8.166], [9.411, 6.2, 11.669], [9.766, 10.467, 7.877], [9.159, 0.416, 10.38], [5.355, 7.913, 9.775], [3.393, 9.673, 9.57], [2.87, 0.712, 9.568], [4.896, 4.051, 9.758], [1.481, 6.279, 11.968], [3.003, 5.303, 5.333], [2.064, 6.485, 7.496], [0.072, 0.001, 11.173], [0.167, 4.868, 9.965], [2.177, 3.396, 9.416], [7.58, 5.888, 13.324], [3.913, 1.186, 6.606], [0.31, 6.238, 10.822], [6.485, 3.808, 9.694], [5.378, 10.167, 11.182], [2.237, 6.819, 15.148], [9.46, 9.825, 6.387], [7.26, 4.759, 10.778], [7.665, 1.368, 8.219], [1.809, 9.397, 6.128], [7.961, 7.882, 10.018], [6.841, 5.403, 7.11], [6.835, 9.361, 8.137], [10.46, 9.025, 11.669], [0.668, 3.326, 10.035], [6.793, 7.977, 8.993], [0.389, 10.054, 5.603], [3.007, 0.001, 5.896], [7.007, 9.099, 15.076], [3.948, 2.685, 5.887], [3.423, 4.449, 9.258], [1.074, 7.456, 8.332], [0.328, 6.162, 5.566], [9.141, 1.09, 8.893], [9.542, 6.713, 6.444], [3.851, 1.569, 10.561], [3.537, 4.511, 7.66], [7.62, 10.012, 16.281], [0.613, 2.934, 14.23], [3.75, 5.708, 12.922], [3.166, 1.264, 8.051], [1.465, 8.93, 7.691], [1.0, 3.032, 11.615], [3.641, 8.045, 11.662], [2.218, 7.992, 5.366], [2.46, 1.403, 13.426], [5.378, 1.389, 11.114], [8.254, 5.712, 6.331], [1.355, 0.59, 10.232], [6.946, 0.243, 7.268], [1.068, 2.051, 12.952], [9.805, 8.794, 23.23], [2.801, 2.296, 21.661], [8.05, 4.7, 23.656], [8.054, 0.886, 22.141], [9.8, 2.299, 21.658], [4.552, 0.886, 22.144], [4.659, 5.162, 18.141], [8.044, 1.46, 19.884], [2.802, 7.544, 21.644], [1.053, 9.938, 23.662], [6.889, 9.443, 18.966], [8.056, 9.943, 23.662], [9.804, 5.017, 21.842], [6.304, 8.795, 23.234], [6.302, 10.271, 21.852], [1.055, 6.132, 22.124], [4.252, 3.471, 19.151], [8.087, 6.598, 19.876], [4.55, 9.942, 23.667], [1.166, 8.916, 20.046], [9.808, 7.545, 21.642], [2.804, 3.55, 23.242], [6.303, 3.553, 23.238], [8.051, 2.257, 23.613], [2.757, 2.145, 19.523], [9.802, 3.551, 23.24], [9.805, 10.271, 21.846], [4.723, 4.433, 16.24], [6.108, 2.808, 16.264], [8.036, 5.51, 18.01], [4.554, 2.255, 23.618], [6.518, 3.997, 18.29], [6.025, 7.82, 19.555], [1.053, 0.885, 22.14], [10.046, 2.558, 19.454], [1.04, 6.331, 20.001], [1.053, 7.496, 23.6], [10.018, 7.569, 19.546], [1.054, 4.694, 23.658], [1.23, 6.364, 16.709], [8.818, 3.651, 12.621], [2.575, 0.881, 17.901], [6.303, 5.018, 21.836], [8.056, 7.502, 23.595], [6.298, 2.297, 21.657], [2.805, 5.015, 21.844], [2.685, 7.566, 19.455], [8.054, 6.135, 22.122], [2.932, 6.156, 17.905], [4.555, 4.699, 23.658], [6.169, 6.59, 17.955], [2.803, 8.793, 23.232], [1.017, 1.014, 20.057], [8.146, 0.158, 18.045], [1.049, 2.252, 23.615], [4.51, 6.306, 20.016], [10.017, 1.216, 17.893], [6.411, 1.438, 17.818], [6.305, 7.548, 21.643], [7.836, 7.681, 15.133], [1.298, 3.426, 19.237], [7.691, 2.458, 15.268], [7.241, 9.786, 13.638], [5.716, 1.76, 12.621], [4.557, 7.501, 23.595], [4.294, 8.728, 19.052], [6.128, 2.386, 19.565], [2.803, 10.269, 21.848], [9.775, 6.566, 17.759], [4.62, 1.111, 20.018], [4.554, 6.134, 22.123], [0.957, 10.143, 18.464], [4.457, 0.053, 13.701], [7.972, 1.636, 13.144], [8.397, 8.373, 12.038], [9.63, 3.593, 15.777], [5.406, 8.823, 15.383], [1.607, 8.347, 17.708], [9.562, 9.288, 18.562], [9.896, 5.935, 14.841], [2.564, 2.532, 15.757], [4.768, 1.492, 15.735], [9.116, 3.884, 18.336], [4.409, 6.558, 14.855], [7.742, 5.198, 16.003], [1.218, 4.465, 16.337], [4.828, 10.249, 17.391], [1.293, 5.157, 13.862]]}, "structure_after_r2SCAN": {"cell_angstrom": [10.5, 10.5, 29.0], "elements": "O O Si O Si O Si O O O O Si O Si O O Si O O O O O O Si O O O O Si O O O Si Si Si O O Si O O Si O Si O O Si Si O O Si O Si Si O Si Si O O O O O O O O O O O Si O O Si Si Hf O O Hf O Hf Hf O O O O O O Hf O Hf O O O O O Hf Hf O Hf Hf O O Hf Hf O O Hf Hf Hf O O Hf O Hf O O O O O O Hf Hf O O O Hf O Hf O O O O O O O O O O O O Hf O O O Hf Hf Sr Ca Ca Ca O O O O Sr O O Ca O O Ca Ca", "tags": "1110001100010010101011111100111101111010010011000101000010111001101101012222221122122222112122221221112112112121112222121212112111211111211211211111111111111111", "positions_angstrom": [[6.461, 2.224, 10.207], [3.172, 5.816, 10.118], [3.117, 6.444, 11.627], [10.055, 2.446, 9.129], [4.059, 4.326, 6.179], [10.076, 6.903, 7.971], [8.283, 6.19, 14.724], [10.392, 0.913, 12.506], [9.13, 8.247, 6.092], [6.52, 6.773, 7.934], [8.006, 0.011, 6.024], [4.444, 8.94, 10.519], [5.602, 4.932, 6.113], [1.937, 6.441, 5.871], [0.969, 7.426, 9.908], [5.473, 0.71, 6.762], [8.248, 5.008, 12.029], [7.048, 4.171, 8.166], [9.408, 6.19, 11.664], [9.766, 10.467, 7.877], [9.14, 0.404, 10.372], [5.363, 7.901, 9.784], [3.383, 9.649, 9.552], [2.851, 0.684, 9.549], [4.884, 4.057, 9.771], [1.478, 6.287, 11.949], [3.003, 5.303, 5.333], [2.064, 6.485, 7.496], [0.055, -0.035, 11.148], [0.162, 4.878, 9.963], [2.174, 3.404, 9.42], [7.549, 5.919, 13.262], [3.913, 1.186, 6.606], [0.3, 6.253, 10.809], [6.469, 3.805, 9.678], [5.37, 10.168, 11.148], [2.186, 6.724, 15.054], [9.46, 9.825, 6.387], [7.257, 4.742, 10.762], [7.665, 1.368, 8.219], [1.809, 9.397, 6.128], [7.974, 7.851, 9.999], [6.841, 5.403, 7.11], [6.835, 9.361, 8.137], [10.44, 8.997, 11.665], [0.663, 3.338, 10.017], [6.793, 7.977, 8.993], [0.389, 10.054, 5.603], [3.007, 0.001, 5.896], [6.95, 9.075, 14.976], [3.948, 2.685, 5.887], [3.418, 4.455, 9.249], [1.074, 7.456, 8.332], [0.328, 6.162, 5.566], [9.141, 1.09, 8.893], [9.542, 6.713, 6.444], [3.812, 1.547, 10.555], [3.537, 4.511, 7.66], [7.512, 9.993, 16.196], [0.557, 2.874, 14.19], [3.754, 5.662, 12.851], [3.166, 1.264, 8.051], [1.465, 8.93, 7.691], [0.975, 3.034, 11.604], [3.641, 8.04, 11.656], [2.218, 7.992, 5.366], [2.414, 1.362, 13.38], [5.344, 1.389, 11.087], [8.254, 5.712, 6.331], [1.338, 0.562, 10.222], [6.946, 0.243, 7.268], [1.027, 2.015, 12.906], [9.687, 8.721, 23.123], [2.684, 2.224, 21.554], [7.932, 4.628, 23.549], [7.936, 0.814, 22.034], [9.682, 2.226, 21.551], [4.434, 0.814, 22.037], [4.535, 5.088, 18.023], [7.924, 1.372, 19.799], [2.684, 7.472, 21.537], [0.935, 9.866, 23.555], [6.778, 9.351, 18.858], [7.938, 9.87, 23.555], [9.686, 4.944, 21.735], [6.186, 8.722, 23.127], [6.184, 10.198, 21.745], [0.937, 6.059, 22.017], [4.118, 3.356, 18.962], [7.964, 6.523, 19.778], [4.432, 9.869, 23.56], [1.065, 8.839, 19.935], [9.69, 7.472, 21.535], [2.686, 3.477, 23.135], [6.185, 3.48, 23.13], [7.933, 2.184, 23.506], [2.638, 2.049, 19.416], [9.684, 3.478, 23.133], [9.687, 10.198, 21.739], [4.642, 4.368, 16.128], [5.998, 2.733, 16.17], [7.916, 5.44, 17.916], [4.437, 2.182, 23.511], [6.398, 3.947, 18.229], [5.91, 7.73, 19.445], [0.935, 0.813, 22.033], [9.928, 2.483, 19.345], [0.925, 6.259, 19.906], [0.935, 7.423, 23.493], [9.905, 7.49, 19.437], [0.936, 4.622, 23.551], [1.112, 6.297, 16.573], [8.787, 3.669, 12.651], [2.459, 0.789, 17.795], [6.185, 4.945, 21.729], [7.938, 7.43, 23.488], [6.18, 2.224, 21.55], [2.687, 4.942, 21.737], [2.571, 7.482, 19.342], [7.936, 6.062, 22.015], [2.824, 6.09, 17.794], [4.437, 4.626, 23.551], [6.049, 6.521, 17.834], [2.685, 8.72, 23.125], [0.898, 0.917, 19.953], [8.037, 0.089, 17.966], [0.931, 2.179, 23.508], [4.397, 6.211, 19.91], [9.904, 1.149, 17.789], [6.307, 1.374, 17.731], [6.187, 7.475, 21.536], [7.866, 7.713, 15.044], [1.18, 3.334, 19.174], [7.593, 2.419, 15.202], [7.177, 9.786, 13.553], [5.659, 1.758, 12.598], [4.439, 7.429, 23.488], [4.182, 8.642, 18.959], [6.005, 2.319, 19.461], [2.685, 10.197, 21.741], [9.658, 6.481, 17.677], [4.5, 1.044, 19.926], [4.436, 6.061, 22.016], [0.833, 10.06, 18.354], [4.399, 0.001, 13.606], [7.911, 1.628, 13.062], [8.362, 8.376, 12.008], [9.532, 3.563, 15.651], [5.361, 8.739, 15.267], [1.465, 8.252, 17.609], [9.445, 9.214, 18.47], [9.867, 5.918, 14.795], [2.461, 2.436, 15.716], [4.677, 1.402, 15.661], [8.978, 3.798, 18.246], [4.375, 6.491, 14.774], [7.673, 5.206, 15.903], [1.129, 4.392, 16.276], [4.737, 10.16, 17.29], [1.252, 5.071, 13.764]]}, "run_times": ["melt and quench of 2 cells with the learned potential PET-MAD, 64 runs (160 atoms): 1,913 to 5,039 s each on 4 vCPUs (AMD EPYC, Intel Xeon).", "r²SCAN relaxation, 128 runs (160 atoms): 140 to 830 s each on 16 vCPUs (AMD EPYC, Intel Xeon).", "HSE06 single point, 4 runs (160 atoms): 437 to 638 s each on 16 vCPUs (AMD EPYC)."]}